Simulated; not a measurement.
{"formula": "K2TlAsBr6", "space_group": "R3", "property": "band gap", "method": {"name": "HSE06, without phonons or spin–orbit coupling, but for the values that name the coupling", "program": "dft", "known_error": "In our tests on ten halides of Tl or Pb, HSE06 without spin–orbit coupling missed the measured gap by 0.3 eV on average, either way."}, "notes": ["The change that spin–orbit coupling makes to the gap is from HSE06 made self-consistent with it.", "In our tests on five halides of Tl or Pb, HSE06's gap with the coupling was 0.4 to 1.0 eV narrower than the measured one."], "values": {"band_gap_eV": 2.21, "gap_type": "direct", "valence_top_at": "Γ", "conduction_bottom_at": "Γ", "least_direct_gap_eV": 2.21, "band_gap_with_spin_orbit_eV": 1.84, "least_direct_gap_with_spin_orbit_eV": 1.84}, "structure": {"cell": {"a": 7.926, "c": 19.269}, "sites": [["K", "3a", 0, 0, 0], ["K", "3a", 0, 0, 0.4879], ["Tl", "3a", 0, 0, 0.2133], ["As", "3a", 0, 0, 0.707], ["Br", "9b", 0.0311, 0.419, 0.4504], ["Br", "9b", 0.0856, 0.7068, 0.292]], "relaxed_in": "r²SCAN+rVV10", "starting_structure": "a calculated one from the Alexandria database"}, "ground_state": {"method": "r²SCAN+rVV10", "program": "dft", "energy_above_hull_meV_per_atom": 46, "band_gap_eV": 1.84, "band_gap_with_spin_orbit_eV": 1.5, "magnetic_order": "none"}, "run_times": {"this_property": ["HSE06 single point with band energies, 2 runs (10 atoms, bands at 1 k-point): 12 s (16 k-points) and 26 s (3×3×3 k-mesh) on 16 vCPUs (Intel Xeon).", "HSE06+SOC single point with band energies (10 atoms, 16 k-points, bands at 1 k-point): 2.8 min on 16 vCPUs (Intel Xeon).", "Together these used 55 vCPU-minutes."]}}